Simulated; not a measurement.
{"formula": "SrCuTeO5", "space_group": "C2/c", "property": "Bader charges", "method": {"name": "r²SCAN+U (U = 3 eV on Cu), with Bader's analysis of the density", "program": "our DFT code", "known_error": "In our tests on over 100 crystals, our DFT code's and VASP's mean charges of an element differed by 0.01 e in the median, and by about 0.3 e at most, in perchlorates, where our DFT code's match a calculation with all the electrons."}, "notes": ["A Bader charge is not an oxidation state: in a salt it's usually smaller, and in an alloy it also counts how the atoms share the space.", "Our own script averages the atoms' charges, and gives any maximum of the density on a bond between two like atoms of a non-metal or metalloid to those atoms.", "The values leave out spin–orbit coupling.", "The remaining notes are on the crystal's structure and ground state.", "In our tests on ten oxides and oxychlorides of divalent Cu, the gap in r²SCAN with a U missed measured ones by 0.4 eV on average, and was from 1.0 too narrow to 0.4 too wide.", "r²SCAN+U can choose the wrong magnetic order, or give one to a crystal that really has none."], "values": {"mean_charges_e": {"Sr": 1.66, "Cu": 1.23, "Te": 3.45, "O": -1.27}, "mean_basin_volumes_Å3": {"Sr": 16.3, "Cu": 11.4, "Te": 8.5, "O": 13.7}}, "structure": {"cell": {"a": 6.334, "b": 9.511, "c": 7.351, "beta": 109.06}, "sites": [["Sr", "4e", 0, 0.3338, 0.25], ["Cu", "4e", 0, 0.6806, 0.25], ["Te", "4a", 0, 0, 0], ["O", "4e", 0, 0.069, 0.25], ["O", "8f", 0.0781, 0.1901, 0.5814], ["O", "8f", 0.1891, 0.4557, 0.9382]], "relaxed_in": "r²SCAN+U (U = 3 eV on Cu)", "starting_structure": "a calculated one from the Alexandria database"}, "ground_state": {"method": "r²SCAN+U", "program": "our DFT code", "energy_above_hull_meV_per_atom": 44, "magnetic_order": "antiferromagnetic"}, "run_times": {"this_property": ["Our DFT code, r²SCAN+U single point with Bader charges (32 atoms, 96 k-points, spin-polarised): 56 s on 16 vCPUs (AMD EPYC)."]}}